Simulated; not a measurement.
{"formula": "CuGa2AsSe2", "space_group": "I-4m2", "property": "elastic stiffness", "method": {"name": "r²SCAN, from the stresses under strains of about 1% with the atoms relaxed, at 0 K", "program": "dft", "known_error": "In our tests of r²SCAN on semiconductors and insulators without moments, the bulk modulus was typically 6% from the measured one (167 crystals), and the shear modulus 4%, mostly too high (57)."}, "notes": ["The constants are the independent ones, in Voigt's notation, with x along a and y in the plane of a and b.", "The first three moduli are a polycrystal's, as Hill's means of Reuss's and Voigt's bounds, and they give the sound speeds and the Debye temperature. The hydrostatic bulk modulus is a single crystal's, in the limit of zero pressure. The minimum conductivity is Cahill's estimate of what vibrations alone would carry in the same solid fully disordered, at high temperature, and isn't the crystal's.", "An elastically stable crystal can still have unstable vibrations.", "The remaining notes are on the crystal's structure and ground state.", "r²SCAN puts Cu's and Ag's filled d levels too high, so such a compound's gap is typically 0.6 to 1.1 eV too narrow, and can close."], "values": {"bulk_modulus_GPa": 70.1, "shear_modulus_GPa": 36.0, "young_modulus_GPa": 92.2, "poisson_ratio": 0.28, "elastically_stable": true, "elastic_constants_GPa": {"C11": 128, "C12": 28.8, "C13": 54.3, "C33": 101, "C44": 46.9, "C66": 23.8}, "density_g_per_cm3": 5.45, "hydrostatic_bulk_modulus_GPa": 70.1, "bulk_modulus_bounds_GPa": [70.1, 70.1], "shear_modulus_bounds_GPa": [33.9, 38.1], "universal_anisotropy_index": 0.62, "bulk_over_shear_modulus": 1.95, "young_moduli_along_x_y_z_GPa": [98.4, 98.4, 63.5], "linear_compressibilities_along_x_y_z_per_TPa": [4.73, 4.73, 4.81], "longitudinal_sound_speed_km_per_s": 4.66, "transverse_sound_speed_km_per_s": 2.57, "mean_sound_speed_km_per_s": 2.87, "debye_temperature_K": 304, "minimum_lattice_thermal_conductivity_W_per_m_K": 0.69}, "structure": {"cell": {"a": 3.963, "c": 16.922}, "sites": [["Cu", "2a", 0, 0, 0], ["Ga", "4e", 0, 0, 0.3338], ["As", "2c", 0, 0.5, 0.25], ["Se", "4f", 0, 0.5, 0.5803]], "relaxed_in": "r²SCAN", "starting_structure": "a calculated one, made by putting other elements into a structure from the Materials Project or the Crystallography Open Database and relaxing it with the learned potential PET-OMat"}, "ground_state": {"method": "r²SCAN", "program": "dft", "energy_above_hull_meV_per_atom": 12, "magnetic_order": "none"}, "run_times": {"this_property": ["r²SCAN relaxation in a fixed cell for the elastic constants, 4 runs (6 atoms, 17×17×17 k-mesh): from 95 s (3 steps) to 6.0 min (5 steps) on 16 vCPUs (AMD EPYC), summing to 14 min."]}}